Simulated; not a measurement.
{"formula": "Bi4MgO8", "space_group": "P1", "property": "Pockels effect", "method": {"name": "r²SCAN perturbation theory for χ⁽²⁾, the Raman tensors, the Born charges and the vibrations at Γ, in a clamped cell at 0 K and at low optical frequency", "program": "The DFT code, with our own scripts for combining those by Veithen, Gonze and Ghosez's formula", "known_error": "In our tests on ten bulk crystals with gaps over 1.5 eV in r²SCAN, a main entry was typically 16% from the measured one and 0.6 to 1.3 times it, but three or four times off against films of AlN and GaN, and other entries were rougher."}, "notes": ["r is in Voigt's notation, with x along a and y in the plane of a and b. Symmetry gives the entries that aren't listed, and all change sign in the inverted crystal.", "Each largest value is over all polarisations of the light and directions of the field. The field's sense, which isn't given, is the one that makes r positive, and its parts' signs follow that.", "A field E changes the refractive index n by −n³rE/2.", "The electrons' and the ions' parts are given for the six largest entries only.", "Where a cation has a lone pair, as Pb, Bi and Sn can, r²SCAN can greatly overstate the polar distortion, as it did in PbTiO₃ and Sn₂P₂S₆.", "The tests that give the known error had no compound of Bi.", "The values leave out spin–orbit coupling.", "The remaining notes are on the crystal's structure and ground state.", "The gap in r²SCAN is typically 20 to 30% too narrow, by our tests."], "caution": "The crystal's structure or ground state is in some doubt; see the notes after the results.", "structure": {"cell": {"a": 5.727, "b": 6.18, "c": 6.468, "alpha": 107.2, "beta": 89.02, "gamma": 111.44}, "sites": [["Bi", "1a", 0, 0, 0], ["Bi", "1a", 0.2276, 0.4653, 0.6686], ["Bi", "1a", 0.4481, 0.9224, 0.2748], ["Bi", "1a", 0.7854, 0.5751, 0.418], ["Mg", "1a", 0.6563, 0.3473, 0.9085], ["O", "1a", 0.2316, 0.7715, 0.9631], ["O", "1a", 0.1725, 0.678, 0.4337], ["O", "1a", 0.2148, 0.144, 0.3088], ["O", "1a", 0.2825, 0.2472, 0.8786], ["O", "1a", 0.7888, 0.8629, 0.7025], ["O", "1a", 0.7382, 0.7039, 0.0953], ["O", "1a", 0.8313, 0.3641, 0.6438], ["O", "1a", 0.7713, 0.2083, 0.1083]], "relaxed_in": "r²SCAN", "starting_structure": "a calculated one from the Materials Project"}, "values": {"largest_r_pm_per_V": 13.8, "largest_n3r_pm_per_V": 230, "largest_n3r_over_the_permittivity_along_the_field_pm_per_V": 9.86, "of_the_largest_r": {"light_polarised": "at θ = 21° from z and φ = 117° from x", "field": "at θ = 18° from z and φ = 85° from x", "electrons_part_pm_per_V": 1.85, "ions_part_pm_per_V": 11.9, "clamped_permittivity_along_the_field": 24.8, "vibrations_that_give_most": [{"frequency_cm-1": 101, "part_pm_per_V": 2.57, "kinetic_energy": "89% on Bi"}, {"frequency_cm-1": 59, "part_pm_per_V": -2.36, "kinetic_energy": "90% on Bi"}]}, "of_the_largest_n3r_over_the_permittivity": {"light_polarised": "at θ = 22° from z and φ = 124° from x", "field": "at θ = 35° from z and φ = 60° from x", "refractive_index": 2.556, "r_pm_per_V": 12.9, "electrons_part_pm_per_V": 1.72, "ions_part_pm_per_V": 11.2, "clamped_permittivity_along_the_field": 21.9, "vibrations_that_give_most": [{"frequency_cm-1": 101, "part_pm_per_V": 2.7, "kinetic_energy": "89% on Bi"}, {"frequency_cm-1": 89, "part_pm_per_V": 2.65, "kinetic_energy": "78% on Bi and 19% on O"}]}, "r_pm_per_V": {"r33": 13.0, "r11": -8.09, "r23": 7.08, "r42": 5.52, "r22": -3.96, "r61": -2.82, "r62": -2.41, "r41": -1.99, "r52": -1.61, "r21": 1.45, "r53": -1.31, "r12": -1.24, "r31": 1.21, "r13": 1.13, "r43": 1.0, "r51": -0.99, "r63": -0.93, "r32": 0.55}, "electrons_parts_pm_per_V": {"r33": 2.09, "r11": -2.4, "r23": 1.49, "r42": 1.28, "r22": -3.37, "r61": -1.23}, "ions_parts_pm_per_V": {"r33": 10.9, "r11": -5.69, "r23": 5.6, "r42": 4.24, "r22": -0.59, "r61": -1.58}, "refractive_indices_for_light_polarised": {"at θ = 80° from z and φ = 30° from x": 2.305, "at θ = 80° from z and φ = −62° from x": 2.418, "at θ = 14° from z and φ = 165° from x": 2.569}}, "ground_state": {"method": "r²SCAN", "program": "dft", "energy_above_hull_meV_per_atom": 101, "magnetic_order": "none"}, "notes_on_the_results": {"notes": ["The electrons' response keeps r²SCAN's own gap, which is about 1.5 eV on its k-mesh, though a mesh can miss the band edges. The cell is clamped, as above its acoustic resonances, so the part that a piezoelectric strain adds is left out.", "The product n³r is largest for about the same light and field as r.", "The remaining notes are on the crystal's structure and ground state.", "The crystal's relaxation moved far from the starting structure.", "Another structure of this formula, one from the Materials Project in space group P-1, lies 12 meV per atom below the crystal."]}, "run_times": {"this_property": ["r²SCAN DFPT Raman tensors and χ⁽²⁾ with their ground state (13 atoms, 4×4×4 k-mesh, 252-point k-mesh for the density and further k-points of its own for the field's response): 16 min on 16 vCPUs (Intel Xeon).", "r²SCAN DFPT Γ-point phonons, permittivity and Born charges with their ground state (13 atoms, 80 k-points, further k-points of its own for the field's response): 4.3 min on 16 vCPUs (Intel Xeon).", "Together these used 5.3 vCPU-hours."]}}